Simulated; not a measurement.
{"formula": "PtHg2", "space_group": "P4/mmm", "property": "the elastic constants, and the bulk, shear and Young's moduli, in HSE06+D3", "method": {"name": "small strains in HSE06, starting from the crystal as relaxed in HSE06+D3", "program": "dft", "run_in": "HSE06+D3", "as_run": ["The DFT code strained the relaxed crystal in HSE06+D3. Its stresses are corrected for a coarse k-mesh by runs of r²SCAN+rVV10. r²SCAN+rVV10 has next to no gap there, so a second coarse mesh checks that correction."], "in_general": "The crystal is relaxed in HSE06, with D3 dispersion if its ground state is in HSE06+D3 or has layers, chains or molecules, and strained slightly along each independent direction, in its magnetic order. Each cell's atoms are relaxed on a coarse k-mesh, and r²SCAN's change of stress on a fine one corrects for that, except in magnetic, correlated or nearly gapless insulators. The moduli are Hill's means at 0 K. The DFT code relaxes the crystal and each strained cell's atoms, and gives the stresses. Our own scripts combine them and fit the constants."}, "notes": ["The DFT code strained the relaxed crystal in HSE06+D3. Its stresses are corrected for a coarse k-mesh by runs of r²SCAN+rVV10. r²SCAN+rVV10 has next to no gap there, so a second coarse mesh checks that correction."], "caution": "Some of these results are doubtful; see the notes after them.", "values": {"bulk_modulus_in_HSE06+D3_in_GPa": 118, "shear_modulus_in_HSE06+D3_in_GPa": 38, "Young's_modulus_in_HSE06+D3_in_GPa": 103}, "structure": {"cell": {"a": 4.661, "c": 2.938}, "sites": [["Pt", "1a", 0, 0, 0], ["Hg", "2e", 0, 0.5, 0.5]], "relaxed_in": "HSE06+D3", "starting_structure": "a measured one from the Crystallography Open Database"}, "notes_on_the_results": {"notes": ["Elastic constants in GPa (atoms relaxed under strains of about 2%, x along a and y in the plane of a and b): C₁₁ = 194, C₁₂ = 41.3, C₁₃ = 95.7, C₃₃ = 240, C₄₄ = 47.7, C₆₆ = 10.0.", "A polycrystal, by Hill's mean: bulk modulus 118 GPa, shear modulus 38.1 GPa, Young's modulus 103 GPa, Poisson's ratio 0.35. The crystal is so anisotropic that the mean is only a rough guide, since Reuss's and Voigt's bounds put the shear modulus between 28.7 and 47.5 GPa.", "With 686 k-points on the coarse mesh in place of 539, the bulk and shear moduli are 118 and 37.0 GPa, and single strains' stiffnesses move by up to 5%.", "Held at HSE06+D3's lattice and not its own, and with its atoms relaxed, r²SCAN+rVV10 gives a bulk modulus of 128 GPa and a shear modulus of 34.2 GPa."], "on_the_method": {"caveats": ["With 686 k-points on the coarse mesh in place of 539, the bulk and shear moduli are 118 and 37.0 GPa, and single strains' stiffnesses move by up to 5%."]}}, "run_times": {"this_calculation": ["r²SCAN+rVV10 relaxation in a fixed cell for the elastic constants, 5 runs (3 atoms, 6,400 k-points, 1 step): 7 to 55 s each on 16 vCPUs, summing to 2.0 min.", "HSE06+D3 relaxation in a fixed cell for the elastic constants, 4 runs (3 atoms, 539 k-points, 1 step): 31 to 95 s each on 16 vCPUs, summing to 3.7 min.", "r²SCAN+rVV10 single point for the elastic constants, 8 runs (3 atoms): from 5 s (686 k-points) to 12 s (539 k-points) on 4 vCPUs, summing to 65 s.", "r²SCAN+rVV10 single point for the elastic constants, 4 runs (3 atoms, 6,400 k-points): 9 to 18 s each on 16 vCPUs, summing to 57 s.", "HSE06+D3 single point for the elastic constants, 4 runs (3 atoms, 686 k-points): 35 to 84 s each on 16 vCPUs, summing to 3.6 min.", "Together these used 2.8 vCPU-hours."]}}